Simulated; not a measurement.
{"fragment": "cyclo[C(CH2CH3)(SiH)CHCHCHCH]", "formula": "SiC7H10", "face": "NiSi₂(111)", "about": "Part of a network of reactions for the thermal atomic layer deposition of NiSi2 on itself. The slab was cut from the crystal at rev-vdW-DF2's lattice (a = 5.437 Å), and is 10.9 Å thick, with its lowest 50% of atoms held and Si outermost. In rev-vdW-DF2 it had the lowest surface energy of 18 endings of 9 low-index faces that aren't polar, each in its smallest cell, at chemical potentials midway between those of the film's equilibria with its two neighbouring solids. In rev-vdW-DF2's tests of this slab with Cl, CO and an adatom, a finer k-mesh than the energies' moved an energy of adsorption by up to 0.02 eV (2.5%), a wider cell (where the site was the same) by 0.009 eV (1.1%), and more held layers by 0.01 eV (1.2%), where the percentages are of those energies' mean size.", "method": "Plane-wave PAW DFT. rev-vdW-DF2 made the structures and vibrations, from starts that learned potentials proposed, and r²SCAN+rVV10, optB88-vdW and RPBE are single points on those structures. optB88-vdW is close kin to rev-vdW-DF2, so their agreement shows little, and RPBE has no dispersion, so it binds large fragments too weakly. A star marks what is adsorbed. Each fragment is alone in its cell on a clean face, where a film that grows is crowded and rough. Energies are electronic, with no zero-point energy unless they say so. The slab is Ni36Si72, with its lowest 54 atoms held, in a cell of 1.15 nm² by 30 Å, with a dipole correction. Its k-mesh is 2×2 shifted for structures and 3×3 shifted for energies, which are extrapolated from a Gaussian smearing of 0.2 eV. Each energy had a search for lower electronic states. rev-vdW-DF2's also tested for a magnet, and the other methods have spin only where it found one. Free molecules and solids were relaxed in rev-vdW-DF2 too, in cells and meshes of their own, and each method has one cutoff for them and the slab. Atoms count as bonded within 1.22 times the sum of their covalent radii plus 0.1 Å, and hollows of different stacking aren't told apart. Wavenumbers are with the slab held still, so by the reduced mass the stretch of a bond to one of its atoms is too low, by up to about half where that atom is much the lighter.", "search": "The learned potential PET-MAD relaxed 112 starts, which were made by docking it at random sites. It then tried 96 changes to the lowest. Another learned potential relaxed 144 more starts. DFT relaxed 5 of the proposed structures.", "known_errors": ["Against 9 binding energies of H, O and small molecules on Ru, Rh and Ir, derived from measurements, the mean absolute error was 0.33 eV (29% of the mean size) in rev-vdW-DF2, 0.49 (43%) in r²SCAN+rVV10, 0.33 (29%) in optB88-vdW and 0.29 (25%) in RPBE. In rev-vdW-DF2, all of them were too strong. RPBE's error is mostly that of NH₃ and two alkanes, which it binds too weakly or not at all. In rev-vdW-DF2, 7 differences between them of over 0.2 eV (0.61 on average) were 25% off, and 100% had the right sign. So rev-vdW-DF2 missed our pass mark (0.2 eV and 25%, with differences under 50% off and 85% right in sign). Trends between faces are barely tested. No measured case had a halogen, a precursor or a large ligand, or was on Mo or a compound.", "A random 75 early fragments were searched again, about three times as hard and from another seed. In rev-vdW-DF2 that found a state over 0.1 eV lower (3% of a mean formation energy) in 6 of them, by at most 0.8 eV. The larger ones among them had had about 50 to 65 starts on PET-MAD, where later ones have 112."], "first_starts_that_became_something_else_on_PET-MAD": {"[CH3][CH2][C]12[CH][CH][CH][CH]1[SiH]2*": 22, "(EtCp)* + SiH*": 7, "cyclo[C(CH2CH3)CH(SiH)CHCHCH]*": 4, "[CH3][CH2][C]1[CH][CH]2[SiH][CH]2[CH]1*": 3, "others": 4}, "formation_energy_eV": {"reaction": "7 CH4(g) + SiH4(g) → cyclo[C(CH2CH3)(SiH)CHCHCHCH]* + 11 H2(g)", "rev-vdW-DF2": 5.89, "r²SCAN+rVV10": 6.67, "optB88-vdW": 5.88, "RPBE": 8.26, "range": "2.38 eV, 36% of their mean size (0.79 eV without RPBE)", "signs": "agree"}, "in_rev-vdW-DF2": {"bonded": "Si to 1 Ni and 2 Si; C to 1 Si (×2)", "bonds_to_the_slab_Å": {"Si9–Ni(s)": [2.35], "Si9–Si(s)": [2.39, 2.58], "C11–Si(s)": [1.97], "C13–Si(s)": [2.01]}, "own_bonds_Å": {"C1–C5": 1.53, "C5–C8": 1.54, "C8–Si9": 1.94, "Si9–H10": 1.5, "C8–C11": 1.56, "C11–C13": 1.59, "C13–C15": 1.49, "C8–C17": 1.5, "C15–C17": 1.34}, "bader_charge_e": -0.86, "bader_charges_e": {"C1": 0.01, "C5": 0.06, "C8": -0.58, "Si9": 1.4, "C11": -0.58, "C13": -0.51, "C15": -0.04, "C17": -0.07}, "work_function_eV": {"clean": 4.74, "with_it": 4.2}, "d_band_centre_of_the_bonded_atoms_when_clean_eV": -2.67, "largest_move_of_a_slab_atom_Å": 0.27, "poses_and_their_eV_above_it_on_the_structures_mesh": [["Si to 1 Ni and 2 Si; C to 1 Si (×2)", 0.0], ["Si to 1 Ni and 2 Si; C to 1 Si (×2)", 0.05], ["Si to 1 Ni and 1 Si; C to 1 Si (×2)", 0.2], ["Si to 1 Ni and 1 Si; C to 1 Si (×2)", 0.3], ["Si to 1 Ni and 2 Si; C to 1 Si", 0.49]], "structure_Å": "C1 0.00 0.00 3.23; H2 -0.19 -0.69 4.07; H3 0.84 -0.41 2.65; H4 -0.89 -0.01 2.59; C5 0.29 1.41 3.75; H6 1.17 1.38 4.43; H7 -0.55 1.76 4.36; C8 0.59 2.45 2.66; Si9 -0.94 2.77 1.52; H10 -2.13 3.23 2.32; C11 1.87 2.14 1.82; H12 2.45 1.36 2.34; C13 2.75 3.46 1.85; H14 3.78 3.22 2.18; C15 2.04 4.34 2.82; H16 2.42 5.32 3.11; C17 0.87 3.81 3.24; H18 0.18 4.31 3.92; Ni(s) -0.52 2.34 -0.76; Si(s) -2.44 1.22 0.10; Si(s) -0.57 4.62 0.05; Si(s) 1.51 1.36 0.05; Si(s) 3.18 4.38 0.11"}, "run_times": ["a search for a fragment's poses with the learned potential PET-MAD (126 atoms): 1,302 s on 16 vCPUs (Intel Xeon).", "relaxations with a learned potential, and not DFT (126 atoms): 24 s on one shared H100.", "rev-vdW-DF2 relaxation of a slab, 6 runs (108 to 126 atoms): 33 to 348 s each on 16 vCPUs (AMD EPYC, Intel Xeon).", "rev-vdW-DF2 single point on a slab, with a search for lower electronic states, 3 runs (108 to 126 atoms): 26 to 335 s each on 16 vCPUs (AMD EPYC).", "r²SCAN+rVV10 single point on a slab, with a search for lower electronic states, 2 runs (108 to 126 atoms): 154 to 470 s each on 16 vCPUs (AMD EPYC, Intel Xeon).", "optB88-vdW single point on a slab, with a search for lower electronic states, 2 runs (108 to 126 atoms): 47 to 91 s each on 16 vCPUs (AMD EPYC, Intel Xeon).", "RPBE single point on a slab, with a search for lower electronic states, 2 runs (108 to 126 atoms): 34 to 52 s each on 16 vCPUs (AMD EPYC).", "rev-vdW-DF2 force constants of an adsorbate by finite differences in the DFT code, 3 runs (126 atoms): 646 to 1,505 s each on 16 vCPUs (AMD EPYC, Intel Xeon)."]}